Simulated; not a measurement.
{"formula": "CsCl", "space_group": "Pm-3m", "property": "the electronic and static permittivities, Born charges and optical vibrations at Γ", "method": {"name": "the dielectric response, starting from the crystal as relaxed in revPBE", "program": "our DFT code", "run_in": "revPBE", "as_run": ["Our DFT code calculated the response to a field and the vibrations at Γ by perturbation theory in revPBE, for the relaxed crystal."], "by_quantity": ["birefringence: revPBE, of the electrons alone, at long wavelengths; in size", "refractive index: revPBE, of the electrons alone, at long wavelengths"], "in_general": "Perturbation theory gives the electronic permittivity and, except in most magnets, the Born charges. Where it can't take the ground state's functional, another stands in. Harmonic vibrations give the ions' part. Against measurements, r²SCAN's electronic permittivity was typically 5% off (HSE06's 2%), at worst 31% high or 66% low, and the top frequency 3%. Across 120 crystals, r²SCAN's static permittivity was typically 4% off below 20, and 21% above. Our DFT code gives the electrons' response and force constants. A repeat uses VASP. Our own scripts take slopes where runs give only forces or Berry phases, impose symmetry and sum rules, find the modes, and apply Gonze and Lee's formulas."}, "notes": ["Our DFT code calculated the response to a field and the vibrations at Γ by perturbation theory in revPBE, for the relaxed crystal."], "values": {"electronic_permittivity": 2.54, "static_permittivity": 16.2, "refractive_index": 1.593, "birefringence": 0, "lowest_optical_vibration_at_Γ_in_cm⁻¹": 52, "highest_vibration_at_Γ_without_the_longitudinal_shift_in_cm⁻¹": 52, "highest_vibration_at_Γ_with_the_longitudinal_shift_in_cm⁻¹": 131}, "structure": {"cell": {"a": 4.346}, "sites": [["Cs", "1a", 0, 0, 0], ["Cl", "1b", 0.5, 0.5, 0.5]], "relaxed_in": "revPBE", "starting_structure": "a measured one from the Crystallography Open Database"}, "notes_on_the_results": {"notes": ["Electronic permittivity ε∞, with the ions held: 2.54. Well below the gap and above the vibrations, the mean gives a refractive index of 1.593.", "Born charges in e, as means over directions: Cs +1.31, Cl −1.31.", "Static permittivity, with the ions free and the cell held: 16.2. The ions' part comes from the vibration at 52 cm⁻¹, whose kinetic energy is 79% Cl and 21% Cs.", "Optical vibrations at Γ, without the longitudinal shift, in cm⁻¹: 52* (×3). Those marked * are infrared-active. With the field that a long polar wave brings, the highest frequency in any direction is 131 cm⁻¹."]}, "run_times": {"this_calculation": ["Our DFT code, revPBE DFPT Γ-point phonons, permittivity and Born charges with their ground state (2 atoms, 108 k-points, 144-point k-mesh for the field's response in a reduced basis): 9 s on 4 vCPUs (Intel Xeon)."]}}